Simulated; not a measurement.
{"formula": "Fe2Pt", "space_group": "Fd-3m", "property": "electric field gradients and quadrupole couplings", "method": {"name": "r²SCAN", "program": "dft", "known_error": "In our tests on 74 crystals, none a known magnet or with a U, 83 quadrupole couplings lay typically 10% from the measured ones, but small ones can be far off, and in four salts with nearly degenerate d orbitals Fe's Mössbauer splittings were mostly 1.6 to 3 times too large."}, "notes": ["The gradients are for atoms at rest. Vzz is the tensor's principal value of largest size.", "Spin–orbit coupling is left out, which can move the gradients at and beside Pt. In our tests it moved some heavy elements' by next to nothing, and Bi's in Bi₂Se₃ by over half.", "The gradients are those of the magnetic state, whose order, uneven filling of the orbitals or slight distortion can give a site a gradient or an asymmetry that the structure's symmetry forbids. Where it makes a site's atoms differ, the largest is given.", "The remaining notes are on the crystal's structure and ground state.", "r²SCAN puts the magnetic metals Cr, Fe and Co too low in energy beside many of their compounds, so one that has been made can seem unstable, most of all where that element is among its competing phases.", "r²SCAN can give a metal moments that are too large, or that the real one lacks, and can choose the wrong order."], "structure": {"origin_choice": 2, "cell": {"a": 6.776}, "sites": [["Fe", "16c", 0, 0, 0], ["Pt", "8b", 0.375, 0.375, 0.375]], "relaxed_in": "r²SCAN", "starting_structure": "a calculated one from the Open Quantum Materials Database"}, "values": {"sites": {"Fe": {"Vzz_1e21_V_per_m2": -8.55, "asymmetry": 0.0, "Vzz_axis": "along ⟨111⟩"}, "Pt": {"Vzz_1e21_V_per_m2": 0.0}}}, "ground_state": {"method": "r²SCAN", "program": "dft", "energy_above_hull_meV_per_atom": 90, "magnetic_order": "ferromagnetic"}, "notes_on_the_results": {"notes": ["Among the atoms of Fe, Vzz lies along 4 different directions.", "By Löwdin's projections, Fe's d orbitals hold 6.73 electrons, and dxy + dx²−y² − (dxz + dyz)/2 − dz² is −0.28, with z along the axis of Vzz. These counts move charge from anions to cations, so they compare only between sites with like neighbours, and to about 0.03 electron. A positive imbalance makes Vzz more positive, but uneven p orbitals, which aren't counted, often outweigh it.", "The remaining notes are on the crystal's structure and ground state.", "Another structure of this formula, one from Alexandria in space group I4_1/amd, lies 55 meV per atom below the crystal."]}, "run_times": {"this_property": ["r²SCAN single point with electric field gradients, 2 runs (6 atoms, spin-polarised): 40 s (13×13×13 k-mesh) and 76 s (17×17×17 k-mesh) on 4 vCPUs (AMD EPYC).", "r²SCAN single point (6 atoms, 11×11×11 k-mesh, spin-polarised): 28 s on 4 vCPUs (AMD EPYC).", "Together these used 9.6 vCPU-minutes."]}}